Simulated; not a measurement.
{"formula": "BaZnF4", "space_group": "Cmc2_1", "property": "point defect", "of": {"defect": "F vacancy", "site": ["F", "4a", 0, 0.4718, 0.3615]}, "method": {"name": "HSE06 supercell at one k-point, with the atoms held where r²SCAN left them after a search in PBEsol, and corrected for its size", "program": "VASP 6.6.1, with our DFT code for the band gap and the permittivities, and pydefect 0.10.1 for the correction", "known_error": "Seven anion vacancies' levels were 0.5 eV from measured ones on average."}, "notes": ["Only the nearest neighbours are listed, so longer bonds may be left out.", "The remaining notes are on the crystal's structure and ground state.", "The gap of a halide in r²SCAN is typically 25 to 35% too narrow, by our tests."], "caution": "Some of these results are doubtful; see the notes after them.", "values": {"host_band_gap_eV": 7.14, "stable_charges": [1, -1], "transition_levels": [{"charges": "+1/-1", "above_valence_band_eV": 5.22, "below_conduction_band_eV": 1.92}]}, "structure": {"cell": {"a": 4.212, "b": 14.497, "c": 5.823}, "sites": [["Ba", "4a", 0, 0.1463, 0], ["Zn", "4a", 0, 0.4122, 0.0375], ["F", "4a", 0, 0.0777, 0.5483], ["F", "4a", 0, 0.3012, 0.2394], ["F", "4a", 0, 0.3312, 0.767], ["F", "4a", 0, 0.4718, 0.3615]], "relaxed_in": "r²SCAN", "starting_structure": "a measured one from the Crystallography Open Database"}, "ground_state": {"method": "r²SCAN", "program": "our DFT code", "energy_above_hull_meV_per_atom": 2, "magnetic_order": "none"}, "notes_on_the_results": {"notes": ["Charges from +1 to −1 were calculated, in a supercell of 48 atoms whose images lie 9.5 Å apart. There, at one mean-value k-point, away from Γ, VASP relaxed eleven defect structures with PBEsol, and then, with r²SCAN, the best at each charge that the defect held. A relaxation stops, often at its first step in the second functional, once it is predicted to gain under 4 meV more in the first or 8 meV in the second, and that gain is counted. One that runs out of steps may have up to 50 meV left. The size correction (after Kumagai and Oba) uses a static permittivity of 9.7 to 16.3 by axis. Of three sites it is on the one that is lowest at a charge of +1, by 0.05 and 0.07 eV in PBEsol. Its other charges were started only there, and on another site its levels may differ. Of the four sites that F has, only three were calculated.", "VASP then ran HSE06 on three of the defect's structures and on the perfect cell, with the atoms held. Those are the states that were stable in r²SCAN or might become so, and the hybrid hasn't tested any other charge. The valence-band top is the perfect cell's highest level, moved by r²SCAN's step from its k-point to the true top, and the gap of 7.1 eV is HSE06's by our DFT code.", "As the Fermi level rises through the gap, the defect's charge goes from +1 to −1. (+1/−1) lies 5.22 eV above the valence-band top and 1.92 eV below the conduction-band bottom. It takes more than one electron at once (negative U), and there the charge 0 lies 0.46 eV higher.", "Counting from the valence-band top, the study from r²SCAN's energies, in the same gap, has (+1/−1) at 5.19 eV.", "At a charge of +1, one F atom nearby moves 1.8 Å, to lie between two empty sites, and then has 2 Zn at 1.93 to 2.22 Å and 1 Ba at 2.83 Å. At a charge of −1, one Zn atom nearby moves 1.0 Å towards the site, and then has 4 F at 2.01 to 2.30 Å and 1 Zn at 2.42 Å.", "HSE06 often makes so wide a gap too narrow, by a few tenths of an eV or, in the widest, by over 2 eV, so levels may lie further from one edge or both than is given, and one just inside the true gap may be missed."]}, "run_times": {"this_property": ["Our DFT code, r²SCAN single point (12 atoms, 48 k-points): 11 s on 4 vCPUs (AMD EPYC).", "Our DFT code, HSE06 single point with band energies (12 atoms, 36 k-points, bands at 3 k-points): 51 s on 16 vCPUs (AMD EPYC).", "Our DFT code, r²SCAN single point with band energies (12 atoms, 135 k-points, bands at 4 k-points): 13 s on 4 vCPUs (AMD EPYC).", "Our DFT code, r²SCAN DFPT Γ-point phonons, permittivity and Born charges with their ground state (12 atoms, 48 k-points, further k-points of its own for the field's response): 24 s on 16 vCPUs (AMD EPYC).", "pydefect, finite-size charge corrections, 12 runs: 2 to 4 s each on 4 vCPUs, summing to 27 s.", "Its runs, timed or not, include those on the perfect crystal, and the semilocal search for the defect's structures."]}}